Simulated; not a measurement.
{"formula": "C26H39Cl2N2O4Sc", "space_group": "C2", "property": "effective masses", "method": {"name": "r²SCAN+rVV10 without spin–orbit coupling or phonons, as the bare bands' conductivity masses, averaged over each edge's carriers at 300 K", "program": "The DFT code and BoltzTraP2 26.3.1"}, "notes": ["A carrier's mass is the harmonic mean over directions.", "The distance to the next band is the least at one k-point, among the states within 0.1 eV of the edge.", "A density-of-states mass gives the effective density of states at 300 K, and can lie under the conductivity mass where a band isn't parabolic.", "Values are capped at 50 mₑ. A heavier mass is only rough, and the interpolation's noise can make it far too light.", "Coordinates of k are in the reciprocal axes of the conventional cell.", "The remaining notes are on the crystal's structure and ground state.", "In a crystal of molecules, the gap in r²SCAN+rVV10 was typically 35 to 45% narrower than by G₀W₀ in our tests."], "structure": {"cell": {"a": 11, "b": 14.118, "c": 8.283, "beta": 94}, "sites": [["N", "4c", 0.0993, -0.0025, 0.7716], ["H", "2a", 0, 0.6213, 0], ["H", "4c", 0.0208, 0.1789, 0.3614], ["H", "4c", 0.0338, 0.5167, 0.1909], ["H", "4c", 0.0706, 0.2758, 0.2491], ["H", "4c", 0.0607, 0.6548, 0.3871], ["H", "4c", 0.0651, 0.3712, 0.6202], ["H", "4c", 0.0966, 0.7085, 0.7832], ["H", "4c", 0.0922, 0.3185, 0.9948], ["H", "4c", 0.1001, 0.9513, 0.4255], ["H", "4c", 0.1171, 0.4327, 0.3097], ["H", "4c", 0.1188, 0.0934, 0.5785], ["H", "4c", 0.1217, 0.5708, 0.5282], ["H", "4c", 0.1433, 0.2738, 0.5444], ["H", "4c", 0.1634, 0.4627, 0.1151], ["H", "4c", 0.2037, 0.6746, 0.4922], ["H", "4c", 0.2102, 0.232, 0.0222], ["H", "4c", 0.2313, 0.3854, 0.8177], ["H", "4c", 0.2211, 0.6209, 0.202], ["H", "4c", 0.2123, 0.7737, 0.2352], ["H", "4c", 0.2415, 0.4382, 0.5267], ["Sc", "2a", 0, 0.0585, 0], ["C", "2a", 0, 0.6979, 0], ["C", "2a", 0, 0.898, 0], ["C", "4c", 0.0101, 0.2366, 0.7185], ["C", "4c", 0.0511, 0.8458, 0.8789], ["C", "4c", 0.0531, 0.7469, 0.877], ["C", "4c", 0.1002, 0.9062, 0.758], ["C", "4c", 0.1059, 0.3027, 0.6525], ["C", "4c", 0.1258, 0.4908, 0.224], ["C", "4c", 0.1447, 0.6205, 0.4337], ["C", "4c", 0.1475, 0.2667, 0.9339], ["C", "4c", 0.1678, 0.0346, 0.6387], ["C", "4c", 0.1712, 0.9495, 0.524], ["C", "4c", 0.2055, 0.312, 0.7921], ["C", "4c", 0.2056, 0.5702, 0.2982], ["O", "4c", 0.0679, 0.1944, 0.8622], ["O", "4c", 0.1474, 0.8689, 0.6276], ["Cl", "4c", 0.1935, 0.0683, 0.1656]], "relaxed_in": "r²SCAN+rVV10", "starting_structure": "a measured one from the Crystallography Open Database"}, "values": {"electron_mass_mₑ": "over 50", "electron_masses_by_direction_mₑ": {"at 19° from [10−1]": 46, "along b": "over 50", "at 3° from [101]": "over 50"}, "electron_density_of_states_mass_mₑ": 16, "effective_density_of_conduction_states_at_300_K_per_cm3": 1.7e+21, "conduction_bottom_at": "near k = (0.6, 0, 0.27)", "distance_to_the_next_conduction_band_eV": 0.27, "hole_mass_mₑ": 30, "hole_masses_by_direction_mₑ": {"along b": 17, "along a": 28, "normal to the ab plane": "over 50"}, "hole_density_of_states_mass_mₑ": 12, "effective_density_of_valence_states_at_300_K_per_cm3": 1.1e+21, "valence_top_at": "Γ", "distance_to_the_next_valence_band_eV": 0.18}, "ground_state": {"method": "r²SCAN+rVV10", "program": "dft", "energy_above_hull_meV_per_atom": 182, "magnetic_order": "none"}, "notes_on_the_results": {"notes": ["Electrons, whose edge lies at a point near k = (0.6, 0, 0.27): 45.6 mₑ at 19° from [10−1], 80 along b and 280 at 3° from [101], with a harmonic mean of 79. Their density-of-states mass, with all bands and valleys, is 16.4 mₑ. At the edge's own wavevector, the next band lies 0.33 eV higher. Among the states within 0.1 eV of the edge, that vertical distance falls to about 0.27 eV.", "Holes, whose edge lies at Γ: 16.6 mₑ along b, 27.9 along a and 390 normal to the ab plane, with a harmonic mean of 30.4. Their density-of-states mass, with all bands and valleys, is 12.2 mₑ. At the edge's own wavevector, the next band lies 0.18 eV lower. Among the states within 0.1 eV of the edge, that vertical distance is no smaller.", "The remaining notes are on the crystal's structure and ground state.", "Its volume ends 6% smaller than in the measured structure from which it began. The calculation leaves out thermal and zero-point expansion."], "on_the_method": {"known_error": "We have no test on crystals of molecules or on bands as narrow as its electrons' and holes', whose masses depend strongly on the functional, and whose real carriers often hop as small polarons."}}, "run_times": {"this_property": ["r²SCAN+rVV10 single point with band energies, 5 runs (74 atoms, 24 k-points): from 8 s (bands at 1 k-point) to 4.2 min (bands at 320 k-points) on 16 vCPUs, summing to 8.6 min.", "BoltzTraP2, band interpolation and Boltzmann transport (74 atoms, 5 bands, 50 irreducible k-points): 2 s on 4 vCPUs (AMD EPYC).", "Together these used 2.3 vCPU-hours."]}}